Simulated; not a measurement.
{"formula": "RaCmCl5", "space_group": "C2/c", "property": "band gap", "method": {"name": "HSE06, without phonons or spin–orbit coupling, but for the values that name the coupling", "program": "dft", "known_error": "We have no test on such magnets, and in our tests on four magnetic dioxides of actinides HSE06 missed the measured gap by 0.3 eV on average."}, "notes": ["The least direct gap is taken within one spin.", "HSE06's band edges were sought on its k-mesh, at points where the ground state's bands lie at or near their edges, and where its own levels pointed to a narrower gap. So a place that symmetry doesn't fix is usually taken from those bands, and is only rough.", "That is with the moments along c, and is only an estimate, since a magnet's band edges may be other states in the two methods.", "Coordinates of k are in the reciprocal axes of the conventional cell.", "The remaining notes are on the crystal's structure and ground state.", "Nearly all the compounds of Cm and Ra from which the hull is built are copies of like elements' compounds, so a missing competing phase is likelier than usual.", "r²SCAN+rVV10 can choose the wrong magnetic order, or give one to a crystal that really has none."], "caution": "The crystal's structure or ground state is in some doubt; see the notes after the results.", "structure": {"cell": {"a": 5.585, "b": 19.519, "c": 6.916, "beta": 92.65}, "sites": [["Ra", "4e", 0, 0.1714, 0.25], ["Cm", "4e", 0, 0.4229, 0.25], ["Cl", "4e", 0, 0.8721, 0.25], ["Cl", "8f", 0.0084, 0.3119, 0.9969], ["Cl", "8f", 0.2453, 0.4688, 0.5953]], "relaxed_in": "r²SCAN+rVV10", "starting_structure": "a guess, made by putting other elements into another crystal's structure, with its cell estimated from like compounds, by learned potentials and a fit to DFT's volumes"}, "values": {"band_gap_eV": 5.41, "gap_type": "indirect, but nearly direct", "valence_top_at": "Γ", "conduction_bottom_at": "near k = (0.13, 0, −0.33)", "least_direct_gap_eV": 5.43, "least_direct_gap_at": "Γ", "band_gap_with_spin_orbit_eV": 5.15}, "ground_state": {"method": "r²SCAN+rVV10", "program": "dft", "energy_above_hull_meV_per_atom": 0, "band_gap_eV": 3.63, "band_gap_with_spin_orbit_eV": 3.37, "magnetic_order": "ferromagnetic", "kind_of_order_is_decided_in_this_method": false}, "notes_on_the_results": {"notes": ["Both edges belong to the majority spin.", "The gap with spin–orbit coupling is HSE06's, less the 0.26 eV that the coupling takes from the gap in r²SCAN+rVV10 on this structure.", "The remaining notes are on the crystal's structure and ground state.", "Two compounds that might be among its lowest competing phases, Ra₄Cm₃Cl₁₆ (structure by analogy, space group R-3, with 46 atoms in its primitive cell) and Ra₉Cm₆Cl₃₄ (structure by analogy, space group I4/m, with 49 atoms in its primitive cell), went uncalculated, so the energy above the hull may be too low.", "The magnetic order is undecided, since the lowest states are too close to rank with confidence.", "The gap depends on the order: in r²SCAN+rVV10 and on the same k-points, another state, with opposed spins and no net moment, has a gap that is 0.11 eV wider."]}, "run_times": {"this_property": ["HSE06 single point with band energies (14 atoms, 15 k-points, bands at 6 k-points, spin-polarised): 4.3 min on 32 vCPUs (Intel Xeon)."]}}